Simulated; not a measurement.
{"formula": "Ca3Ni7Zn2", "space_group": "R-3m", "property": "electric field gradients and quadrupole couplings", "method": {"name": "r²SCAN", "program": "our DFT code", "known_error": "In our tests on 74 crystals, 83 quadrupole couplings of various elements lay typically 10% from the measured ones, and within 25% four times in five, though small ones can be far off."}, "notes": ["The gradients are for atoms at rest. Vzz is the tensor's principal value of largest size. A coupling is the size of eQVzz/h, for the isotope's tabulated quadrupole moment Q (Stone, IAEA, INDC(NDS)-0833, 2021). A site's number counts its element's sites in the structure's order."], "caution": "Some of these results are doubtful; see the notes after them.", "values": {"sites": {"Ca1": {"Vzz_1e21_V_per_m2": 1.69, "asymmetry": 0.0, "isotope": "43Ca", "quadrupole_coupling_size_MHz": 1.67, "highest_NQR_line_MHz": 0.357}, "Ca2": {"Vzz_1e21_V_per_m2": -0.06, "asymmetry": 0.0, "isotope": "43Ca", "quadrupole_coupling_size_MHz": 0.055, "highest_NQR_line_MHz": 0.012}, "Ni1": {"Vzz_1e21_V_per_m2": -2.67, "asymmetry": 0.0, "isotope": "61Ni", "quadrupole_coupling_size_MHz": 10.5, "highest_NQR_line_MHz": 5.23}, "Ni2": {"Vzz_1e21_V_per_m2": -2.82, "asymmetry": 0.32, "isotope": "61Ni", "quadrupole_coupling_size_MHz": 11.0, "highest_NQR_line_MHz": 5.61}, "Zn": {"Vzz_1e21_V_per_m2": -7.49, "asymmetry": 0.0, "Vzz_axis": "along c", "isotope": "67Zn", "quadrupole_coupling_size_MHz": 22.1, "highest_NQR_line_MHz": 6.63}}}, "structure": {"cell": {"a": 5.072, "c": 23.856}, "sites": [["Ca", "3a", 0, 0, 0], ["Ca", "6c", 0, 0, 0.1405], ["Ni", "3b", 0, 0, 0.5], ["Ni", "18h", 0.165, 0.835, 0.4156], ["Zn", "6c", 0, 0, 0.3328]], "relaxed_in": "r²SCAN", "starting_structure": "a calculated one from the Alexandria database"}, "ground_state": {"method": "r²SCAN", "program": "our DFT code", "energy_above_hull_meV_per_atom": 0, "magnetic_order": "none"}, "repeats": [{"of": "a calculation of field gradients", "report": ["Electric field gradients at Zn, by VASP in r²SCAN, for the crystal at rest. Vzz is the tensor's principal value of largest size, in 10²¹ V/m², and η its asymmetry. C_Q is the size of eQVzz/h, for ⁶⁷Zn, which has spin 5/2 and Q = +122 mb. Every atom is held where it was in our DFT code's calculation of the field gradients.", "Zn: Vzz = −6.96 along c and η = 0, so ⁶⁷Zn has C_Q = 20.5 MHz and its highest NQR line at 6.16 MHz.", "Vzz at other sites: Ca1 +1.65, Ca2 −0.05, Ni1 −2.79, Ni2 −2.89.", "In our tests in r²SCAN, gradients of over 10²¹ V/m² differed between the two codes by 2.5% in the median, and by 14% or more at one site in ten.", "The number of sites follows from the structure, which the repeat holds, so it isn't checked."]}], "notes_on_the_results": {"notes": ["The gradient at Ni1 and Ni2 is less sure than the known error says. In our repeats of gradients over 0.3 × 10²¹ V/m² that passed our other checks, our DFT code's and VASP's sizes differed by over a quarter at 17 of 48 sites of Ni and 12 of 44 of Ir, against 4% of all others.", "At Ca1, Ca2, Ni1 and Ni2, a coarser mesh of k-points may change the gradient by up to a quarter, or by 0.04 × 10²¹ V/m² where it is small."]}, "run_times": {"this_property": ["Our DFT code, r²SCAN single point with electric field gradients (12 atoms, 1,323 k-points): 17 s on 16 vCPUs (AMD EPYC).", "Our DFT code, r²SCAN single point with electric field gradients (12 atoms, 500 k-points): 30 s on 4 vCPUs (AMD EPYC).", "Together these used 6.5 vCPU-minutes."]}}